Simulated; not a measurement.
{"formula": "C24H28N2O6", "space_group": "P-1", "property": "relaxed structure and formation energy", "method": {"name": "r²SCAN+rVV10", "program": "dft", "known_error": "On molecular and organic crystals with hydrogen in our tests, none with a Hubbard U, it put 14 formation energies 0.1 eV per atom below their measured enthalpies, and made volumes 5% too small, on average. Its competing phases and elements may have used any of our builds. Put on one zero, their energies agreed within 0.13 meV per atom in nine of ten, but about one magnetic run in fifty ended in another state."}, "notes": ["The hull is built from a list of measured and predicted phases of these elements, in the same method. Most of those were relaxed by a learned potential and then loosely by DFT, which in a few left the potential's cell as it was.", "The formation energy leaves out zero-point energy, which matters with so much hydrogen, and in our tests those of compounds rich in N–H bonds lay 0.06 to 0.19 eV per atom below their measured enthalpies.", "The cohesive energy is relative to free atoms, and not to free molecules.", "An organic compound can lie far above the hull and still keep, since its bonds change only over high barriers.", "The groups are judged by their atoms' distances, and leave out bonds to metals.", "A label such as C1 counts that element's sites, in the structure's order.", "The formation energy is relative to graphite, H₂ molecules, O₂ molecules and N₂ molecules.", "Our list of phases has no other structure of this formula, so none was compared.", "In a crystal of molecules, the gap in r²SCAN+rVV10 was typically 35 to 45% narrower than by G₀W₀ in our tests."], "values": {"formation_energy_eV_per_atom": -0.266, "energy_above_hull_meV_per_atom": 159, "cohesive_energy_eV_per_atom": 4.88, "band_gap_eV": 2.73, "gap_is_direct": false, "least_direct_gap_eV": 2.78, "density_g_per_cm3": 1.41, "volume_Å3_per_atom": 8.68, "magnetic_order": "none", "covalent_groups_of_non_metals_per_formula_unit": {"C6H6O2": 1, "C9H11NO2": 2}, "dimensions_of_bonding": 0, "is_polar": false, "nearest_neighbours_Å": {"H–O": 0.99, "H–N": 1.01, "C–H": 1.08, "C–O": 1.25, "C–C": 1.38}, "neighbours": {"C1 and C8": "1 O at 1.35 to 1.37 Å and 2 C at 1.39 to 1.41 Å", "C2, C3, C5, C7, C9 and C10": "1 H at 1.08 Å and 2 C at 1.38 to 1.40 Å (C–C–C 119 to 122°)", "C4": "1 O at 1.25 Å, 1 N at 1.33 Å (O–C–N 122°) and 1 C at 1.49 Å", "C6": "3 C (1 at 1.40, 1 at 1.41 and 1 at 1.49 Å)", "C11": "3 H at 1.09 Å and 1 C at 1.51 Å", "C12": "2 H at 1.09 Å (109° apart), 1 O at 1.44 Å and 1 C at 1.51 Å (O–C–C 107°)", "H1": "1 O at 0.99 Å, facing 1 O at 1.63 Å (O–H···O 171°)", "H2 and H6": "1 N at 1.01 to 1.02 Å, facing 1 O at 1.87 to 1.92 Å (N–H···O 132 to 157°)", "H3, H4, H5, H7, H8, H9, H10, H11, H12, H13 and H14": "1 C at 1.08 to 1.09 Å", "O1": "1 H at 0.99 Å and 1 C at 1.37 Å", "O2": "1 C at 1.25 Å", "O3": "2 C at 1.35 and 1.44 Å (119° apart)", "N": "2 H at 1.01 and 1.02 Å (120° apart) and 1 C at 1.33 Å"}, "lowest_mixture_of_other_formulas": [{"formula": "C", "share_of_atoms": 0.358}, {"formula": "NH3·H2O", "space_group": "Pbca", "share_of_atoms": 0.233, "formation_energy_eV_per_atom": -0.675}, {"formula": "CH4", "space_group": "I-43m", "share_of_atoms": 0.208, "formation_energy_eV_per_atom": -0.258, "structure_is_from": "the Materials Project"}, {"formula": "H2O", "space_group": "R-3", "share_of_atoms": 0.2, "formation_energy_eV_per_atom": -1.067, "structure_is_from": "the Materials Project"}], "energy_above_that_mixture_meV_per_atom": 159}, "structure": {"cell": {"a": 6.955, "b": 8.921, "c": 9.351, "alpha": 100.52, "beta": 101.96, "gamma": 107.99}, "sites": [["C", "2i", 0.0477, 0.4841, 0.1482], ["C", "2i", 0.125, 0.6345, 0.9638], ["C", "2i", 0.1727, 0.618, 0.1107], ["C", "2i", 0.1877, 0.8839, 0.5942], ["C", "2i", 0.2303, 0.1338, 0.7786], ["C", "2i", 0.2405, 0.0643, 0.635], ["C", "2i", 0.2747, 0.2995, 0.8312], ["C", "2i", 0.2951, 0.1681, 0.5409], ["C", "2i", 0.33, 0.3999, 0.7374], ["C", "2i", 0.3398, 0.3356, 0.5936], ["C", "2i", 0.3458, 0.0918, 0.1563], ["C", "2i", 0.3653, 0.2026, 0.305], ["H", "2i", -0.0017, 0.3743, 0.3069], ["H", "2i", 0.1465, 0.6862, 0.4246], ["H", "2i", 0.1844, 0.0507, 0.8468], ["H", "2i", 0.1816, 0.0135, 0.1], ["H", "2i", 0.2223, 0.739, 0.9351], ["H", "2i", 0.2171, 0.8754, 0.3823], ["H", "2i", 0.2641, 0.3505, 0.9425], ["H", "2i", 0.2662, 0.2759, 0.2897], ["H", "2i", 0.3093, 0.7086, 0.1968], ["H", "2i", 0.363, 0.5299, 0.7761], ["H", "2i", 0.3767, 0.4147, 0.5206], ["H", "2i", 0.4038, 0.1657, 0.0826], ["H", "2i", 0.4394, 0.0149, 0.1724], ["H", "2i", 0.5288, 0.2839, 0.3612], ["O", "2i", 0.0967, 0.4761, 0.2951], ["O", "2i", 0.1445, 0.8067, 0.6892], ["O", "2i", 0.2975, 0.0994, 0.4001], ["N", "2i", 0.1914, 0.8099, 0.4582]], "relaxed_in": "r²SCAN+rVV10", "before_relaxation": {"source": "a measured one from the Crystallography Open Database", "space_group": "P-1", "cell": {"a": 7.255, "b": 9.084, "c": 9.546, "alpha": 99.86, "beta": 99.08, "gamma": 107.89}, "sites": [["C", "2i", 0.0439, 0.4817, 0.1419], ["C", "2i", 0.1239, 0.625, 0.9578], ["C", "2i", 0.1678, 0.6065, 0.0988], ["C", "2i", 0.19, 0.8752, 0.5862], ["C", "2i", 0.2273, 0.1185, 0.7646], ["C", "2i", 0.2396, 0.0526, 0.6251], ["C", "2i", 0.2672, 0.2795, 0.8137], ["C", "2i", 0.2938, 0.1553, 0.5328], ["C", "2i", 0.3211, 0.3778, 0.722], ["C", "2i", 0.3345, 0.3177, 0.5827], ["C", "2i", 0.3399, 0.0831, 0.1541], ["C", "2i", 0.3534, 0.1894, 0.2961], ["H", "2i", 0.0152, 0.3892, 0.2959], ["H", "2i", 0.1634, 0.7036, 0.4305], ["H", "2i", 0.1909, 0.0518, 0.8269], ["H", "2i", 0.2056, 0.0115, 0.1164], ["H", "2i", 0.2075, 0.7096, 0.9298], ["H", "2i", 0.2182, 0.8602, 0.3903], ["H", "2i", 0.2576, 0.3206, 0.9074], ["H", "2i", 0.2624, 0.2477, 0.2834], ["H", "2i", 0.2811, 0.6783, 0.1648], ["H", "2i", 0.349, 0.4866, 0.7541], ["H", "2i", 0.3709, 0.3859, 0.5217], ["H", "2i", 0.3788, 0.1463, 0.0858], ["H", "2i", 0.4267, 0.0231, 0.1688], ["H", "2i", 0.4872, 0.2653, 0.3335], ["O", "2i", 0.092, 0.4715, 0.2846], ["O", "2i", 0.1511, 0.7995, 0.6797], ["O", "2i", 0.3017, 0.0897, 0.395], ["N", "2i", 0.1906, 0.8049, 0.4537]]}}, "measured": ["Measured at 298 K: a = 7.255 Å, b = 9.084 Å, c = 9.546 Å, α = 99.86°, β = 99.08° and γ = 107.89° (CrystEngComm, 2023; COD 7246711). The relaxed volume is 9.4% smaller. In the measured cell, the relaxed fractional coordinates put every atom but H within 0.22 Å of its measured place, and every H within 0.39 Å. A measured place of H is often rough, above all where it was found with X-rays, which hardly see H and put it too near the atom that it is bonded to."], "notes_on_the_results": {"notes": ["DFT reaches this structure both by itself and after a learned potential has taken the relaxation's first steps. No distortion of lower symmetry was looked for, except any that an order of spins or orbitals brings, so the crystal may be unstable against one.", "Its volume ends 9% smaller than in the measured structure from which it began. The calculation leaves out thermal and zero-point expansion.", "The strongest bonds, judged by their lengths, form separate C₉H₁₁O₂N and C₆H₆O₂ groups, and the shortest contact between those is H–O at 1.63 Å. Between atoms other than H it is O–O at 2.61 Å.", "No moments survive from a start with parallel spins.", "The band gap is indirect, from the zone-boundary point k = (0, 0, 0.5) to the zone-boundary point k = (0.5, 0, 0). The least direct gap lies at the zone-boundary point k = (0, 0, 0.5). Here k is in the reciprocal axes of the conventional cell."]}, "run_times": {"relaxation_and_ground_state": ["The learned potential PET-MAD, first guess at the structure, which DFT may not use (60 atoms): 32 s on 4 vCPUs (AMD EPYC).", "r²SCAN+rVV10 single point, 2 runs (60 atoms, spin-polarised): 14 s (24 k-points) and 16 s (18 k-points) on 16 vCPUs (AMD EPYC).", "r²SCAN+rVV10 relaxation, 5 runs (60 atoms): from 10 s (24 k-points, 2 steps) to 38 s (18 k-points, 16 steps) on 16 vCPUs (AMD EPYC), summing to 1.9 min.", "r²SCAN+rVV10 single point with band energies, 2 runs (60 atoms, 24 k-points): 12 s (bands at 29 k-points) and 23 s (bands at 86 k-points) on 16 vCPUs (AMD EPYC).", "Together these used 50 vCPU-minutes."]}}